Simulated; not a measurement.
{"formula": "Be2SnSiAs4", "space_group": "I-4", "property": "band gap under pressure", "method": {"name": "r²SCAN, from cells of slightly less and more volume with the shape and atoms relaxed, at 0 K", "program": "dft", "known_error": "In our tests of r²SCAN on nine mostly stiff crystals without moments, the gap's dE/d ln V was on average 1.0 eV from the measured one and its dE/dP 7 meV per GPa, though a soft crystal's error per GPa can be many times that."}, "notes": ["The slopes leave out spin–orbit coupling, which can change them.", "The remaining notes are on the crystal's structure and ground state.", "With spin–orbit coupling a gap in r²SCAN is usually too narrow, so it needn't be nearer the real one than the gap without."], "values": {"gap_slope_with_pressure_meV_per_GPa": -15.1, "gap_slope_with_log_volume_eV": 1.13, "least_direct_gap_slope_with_log_volume_eV": 1.55, "hydrostatic_bulk_modulus_GPa": 74.9}, "structure": {"cell": {"a": 5.475, "c": 10.974}, "sites": [["Be", "2a", 0, 0, 0], ["Be", "2c", 0, 0.5, 0.25], ["Sn", "2b", 0, 0, 0.5], ["Si", "2d", 0, 0.5, 0.75], ["As", "8g", 0.2164, 0.23, 0.1322]], "relaxed_in": "r²SCAN", "starting_structure": "a calculated one from the Open Quantum Materials Database"}, "ground_state": {"method": "r²SCAN", "program": "dft", "energy_above_hull_meV_per_atom": 14, "band_gap_eV": 0.95, "band_gap_with_spin_orbit_eV": 0.85, "magnetic_order": "none"}, "notes_on_the_results": {"notes": ["With 2% less and more volume (steps of 0.02 in ln V), and the shape and atoms relaxed, the pressure changes by +1.56 and −1.44 GPa, which is a bulk modulus of 74.9 GPa. Each 1% of volume changes a by 0.33% and c by 0.33%.", "The r²SCAN gap changes by −23 meV when squeezed and by +22 meV when stretched, so dE/d ln V is 1.13 eV and dE/dP is −15.1 meV per GPa.", "The least direct gap changes by −33 meV when squeezed and by +29 meV when stretched, so its dE/d ln V is 1.55 eV and its dE/dP is −20.6 meV per GPa.", "The remaining notes are on the crystal's structure and ground state.", "At its size, the gap in r²SCAN is typically 20 to 40% too narrow, by our tests, and can be under half the real one."]}, "run_times": {"this_property": ["r²SCAN relaxation in a fixed cell, 5 runs (8 atoms, 245 k-points): from 4 s (1 step) to 13 s (3 steps) on 16 vCPUs (AMD EPYC), summing to 40 s.", "r²SCAN single point with band energies, 3 runs (8 atoms, bands at 26 k-points): from 8 s (75 k-points) to 8 s (4×4×4 k-mesh) on 4 vCPUs (AMD EPYC), summing to 24 s.", "Together these used 12 vCPU-minutes."]}}